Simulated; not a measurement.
{"material": "BaAu5", "space_group": "P6/mmm (191)", "method": "Plane-wave PAW DFT in our DFT code, on a perfect, fully ordered crystal, which may really be disordered, or stable only at another pressure or temperature. The main method, r²SCAN, relaxed it at 0 K within its space group, and searched its primitive cell for a lower electronic or magnetic state. Its Fermi surface is in r²SCAN, PBEsol, LAK (the meta-GGA of Lebeda, Aschebrock and Kümmel), HSE06 and r²SCAN with spin–orbit coupling, all from that structure and any moments, with no further search. Spin–orbit coupling is left out unless it's named. The interpolated bands were cut into sheets at a row of energies, for a thermal mean at 295 K, and Chambers's formula was summed over the electrons' semiclassical orbits on them, without magnetic breakdown. Except in any section on phonons, the scattering isn't calculated. Every state is assumed to have either the same mean free path λ or the same relaxation time, whose size then cancels from the weak-field Hall coefficient. In r²SCAN, PBEsol, LAK, HSE06 and r²SCAN with spin–orbit coupling the sheets are the program's coarser ones, since the run with the usual ones failed. The Hall tensors for assumed scattering in r²SCAN, PBEsol, LAK, HSE06 and r²SCAN with spin–orbit coupling, at 295 K, and any bands' parts of them, come instead from further runs, in which our own code summed the weak-field limit of Chambers's formula over the sheets' triangles, with no orbits. Those sheets were cut at the usual accuracy, though in r²SCAN, PBEsol, LAK, HSE06 and r²SCAN with spin–orbit coupling without the program's optional refinement.", "definitions": "The Hall tensor R is that of E = (R B) × J, and is negative for electrons. Its mean is a third of its trace. The Hall density is 1/|eR|, from that mean, and counts the carriers only for a single round pocket. ρλ is the resistivity times an equal path, and its mean is that of the mean conductivity. The Hall mobility is the size of the mean R over the mean resistivity, so in an anisotropic metal it mixes directions. It's left out where the anisotropy is extreme, or puts it above the mobility for every choice of axes. The ballistic conductance is per area of the named plane. x lies along a, y in the plane of a and b, and z at right angles to both.", "tests": "Our tests, as shares of a Hall tensor's largest component (or of 0.5e-10 m³/C, if that is more), for assumed scattering: in the main method, finer meshes and sheets moved about 4,000 metals' tensors at 0 K by a median 0.3%, about one in 100 by over 10%, and the worst by 56%. Our own sum over the triangles stands in for the orbits where the usual sheets failed, where ρλ differs over tenfold between directions, or where the tensors at 0 and 295 K lie very far apart. In PBEsol, VASP with BoltzTraP2 repeated 131 cells of up to 8 atoms within a median 2.5% for equal paths and 5% for equal times, though a tenth were over about 20% off, and the worst 73%. The finer settings moved the mean transverse magnetoresistance at 100 T nm by a median 0.3% of itself and up to 20%, where it's over 0.001%. HSE06's k-mesh is twice as coarse as the others', and neither it nor the phonons' meshes were tested.", "lab_check": "Our Hall coefficients missed their lab check, which was fixed beforehand for equal paths. In 15 nonmagnetic compounds at room temperature, two of them silicides and none an aluminide, the main method's differed from the measured ones by a median 59%, with one sign wrong, and 5 of 14 elements' signs were wrong too. For equal times the compounds' differed by 57%, with no sign wrong. With the phonons' own scattering they differed by 39%, with no sign wrong, in the 14 that gave a value. Most of the measurements are of films or were read off figures, and three doubtful ones were left out. Other studies of three of our worst misses, which we looked for only afterwards, differ from those used by up to tenfold and lie nearer to ours, so these figures may overstate our errors up to twofold.", "series": ["The Au–Ba system: Hall coefficients", "Crystals in P6/mmm with 2+3 Au and 1 X in the primitive cell: Hall coefficients", "Crystals in P6/mmm with 1 Ba and 2+3 X in the primitive cell: Hall coefficients"], "doubts": ["Some of these results are doubtful; see the notes after them."], "with_the_phonons'_scattering": "Its phonons weren't calculated, so its stability is unchecked too.", "Hall_coefficient_at_295_K_for_assumed_scattering_1e-10_m3_C": {"r²SCAN": {"equal_mean_free_paths": {"field along a": -0.391, "field along c": -3.67, "mean": -1.48}, "equal_relaxation_times": {"field along a": 0.367, "field along c": -3.18, "mean": -0.814}}, "PBEsol": {"equal_mean_free_paths": {"field along a": -0.52, "field along c": -2.67, "mean": -1.24}, "equal_relaxation_times": {"field along a": 1.0, "field along c": -2.65, "mean": -0.217}}, "LAK": {"equal_mean_free_paths": {"field along a": -0.697, "field along c": -4.53, "mean": -1.97}, "equal_relaxation_times": {"field along a": -0.307, "field along c": -4.33, "mean": -1.65}}, "HSE06": {"equal_mean_free_paths": {"field along a": -0.537, "field along c": -3.98, "mean": -1.69}, "equal_relaxation_times": {"field along a": 0.446, "field along c": -3.19, "mean": -0.767}}, "r²SCAN with spin–orbit coupling": {"equal_mean_free_paths": {"field along a": -1.08, "field along c": -4.2, "mean": -2.12}, "equal_relaxation_times": {"field along a": -0.548, "field along c": -3.47, "mean": -1.52}}}, "its_mean_for_equal_paths": {"sign": "All 5 methods with a value have it negative, though they share that assumption.", "range_across_methods_1e-10_m3_C": 0.88, "as_percent_of_their_mean_size": 52.0}, "from_that_mean": {"r²SCAN": {"sign": "as of electrons", "Hall_density_1e22_per_cm3": 4.21, "Hall_density_per_atom": 0.937, "Hall_mobility_for_each_nm_of_path_cm2_V_s": 1.1}, "PBEsol": {"sign": "as of electrons", "Hall_density_1e22_per_cm3": 5.05, "Hall_density_per_atom": 1.12, "Hall_mobility_for_each_nm_of_path_cm2_V_s": 0.939}, "LAK": {"sign": "as of electrons", "Hall_density_1e22_per_cm3": 3.16, "Hall_density_per_atom": 0.704, "Hall_mobility_for_each_nm_of_path_cm2_V_s": 1.43}, "HSE06": {"sign": "as of electrons", "Hall_density_1e22_per_cm3": 3.7, "Hall_density_per_atom": 0.825, "Hall_mobility_for_each_nm_of_path_cm2_V_s": 1.25}, "r²SCAN with spin–orbit coupling": {"sign": "as of electrons", "Hall_density_1e22_per_cm3": 2.94, "Hall_density_per_atom": 0.655, "Hall_mobility_for_each_nm_of_path_cm2_V_s": 1.41}}, "by_band_in_r²SCAN_for_equal_paths": {"about": "The bands near the Fermi level, upwards in energy, but for those with next to no part. Two that a screw axis sticks together on a face of the zone count as one.", "bands": [{"percent_of_the_conductivity": 5.9, "part_of_the_mean_Hall_coefficient_1e-10_m3_C": 1.37}, {"percent_of_the_conductivity": 80.7, "part_of_the_mean_Hall_coefficient_1e-10_m3_C": -0.834}, {"percent_of_the_conductivity": 13.4, "part_of_the_mean_Hall_coefficient_1e-10_m3_C": -2.02}]}, "magnetoresistance": {"about": "The rise of the resistivity in a field, in % and to no finer than 0.001, for equal paths. It depends only on the field times the path. A mean is over fields and currents along x, y and z. These values have no lab check.", "transverse_mean": {"r²SCAN": {"100 T nm": 3.3, "1000 T nm": 67.0}, "PBEsol": {"100 T nm": 3.4, "1000 T nm": 70.0}, "LAK": {"100 T nm": 3.2, "1000 T nm": 68.0}, "HSE06": {"100 T nm": 3.3, "1000 T nm": 67.0}, "r²SCAN with spin–orbit coupling": {"100 T nm": 3.0, "1000 T nm": 73.0}}, "longitudinal_mean": {"r²SCAN": {"100 T nm": 1.7, "1000 T nm": 27.0}, "PBEsol": {"100 T nm": 1.8, "1000 T nm": 29.0}, "LAK": {"100 T nm": 1.6, "1000 T nm": 27.0}, "HSE06": {"100 T nm": 1.7, "1000 T nm": 27.0}, "r²SCAN with spin–orbit coupling": {"100 T nm": 1.5, "1000 T nm": 29.0}}, "in_r²SCAN_at_100_T_nm": {"field along x": {"current along x": 1.9, "current along y": 4.3, "current along z": 2.8}, "field along y": {"current along x": 4.2, "current along y": 2.3, "current along z": 2.9}, "field along z": {"current along x": 2.8, "current along y": 2.8, "current along z": 0.71}}}, "Fermi_surface": {"r²SCAN": {"rho_lambda_1e-16_ohm_m2": {"along a": 18.0, "along c": 8.96, "mean": 13.5}, "mean_speed_1e5_m_s": 8.53, "ballistic_conductance_1e15_S_m2": {"(0001)": 0.687, "(10-10)": 0.445, "(11-20)": 0.466, "(10-11)": 0.632}}, "PBEsol": {"rho_lambda_1e-16_ohm_m2": {"along a": 16.5, "along c": 9.41, "mean": 13.2}, "mean_speed_1e5_m_s": 7.72, "ballistic_conductance_1e15_S_m2": {"(0001)": 0.661, "(10-10)": 0.472, "(11-20)": 0.492, "(10-11)": 0.635}}, "LAK": {"rho_lambda_1e-16_ohm_m2": {"along a": 19.8, "along c": 8.62, "mean": 13.8}, "mean_speed_1e5_m_s": 8.78, "ballistic_conductance_1e15_S_m2": {"(0001)": 0.706, "(10-10)": 0.416, "(11-20)": 0.437, "(10-11)": 0.625}}, "HSE06": {"rho_lambda_1e-16_ohm_m2": {"along a": 17.6, "along c": 9.12, "mean": 13.4}, "mean_speed_1e5_m_s": 9.49, "ballistic_conductance_1e15_S_m2": {"(0001)": 0.677, "(10-10)": 0.451, "(11-20)": 0.471, "(10-11)": 0.63}}, "r²SCAN with spin–orbit coupling": {"rho_lambda_1e-16_ohm_m2": {"along a": 19.0, "along c": 10.6, "mean": 15.0}, "mean_speed_1e5_m_s": 7.31, "ballistic_conductance_1e15_S_m2": {"(0001)": 0.596, "(10-10)": 0.411, "(11-20)": 0.43, "(10-11)": 0.557}}}, "at_0_K": {"Hall_coefficient_1e-10_m3_C": {"r²SCAN": {"equal_mean_free_paths": {"field along a": -0.485, "field along c": -4.08, "mean": -1.68}, "equal_relaxation_times": {"field along a": 0.284, "field along c": -3.16, "mean": -0.865}}}, "largest_change_of_a_component_with_finer_meshes_and_sheets_in_r²SCAN": {"equal_mean_free_paths": {"1e-10_m3_C": 0.009, "percent_of_the_largest_component": 0.2}, "equal_relaxation_times": {"1e-10_m3_C": 0.005, "percent_of_the_largest_component": 0.2}}}, "copper_calculated_likewise": {"Hall_coefficient_at_295_K_1e-10_m3_C": {"with_the_phonons'_scattering": {"r²SCAN": -0.399, "PBEsol": -0.389, "RPBE": -0.477}, "equal_mean_free_paths": {"r²SCAN": -0.357, "PBEsol": -0.358, "LAK": -0.35, "HSE06": -0.375}, "equal_relaxation_times": {"r²SCAN": -0.452, "PBEsol": -0.453, "LAK": -0.444, "HSE06": -0.472}}, "transverse_magnetoresistance_at_100_T_nm_percent": {"r²SCAN": 0.027, "PBEsol": 0.027, "LAK": 0.027, "HSE06": 0.028}}, "structure_in_r²SCAN": {"conventional_cell": {"lengths_A": [5.8399, 5.8399, 4.5237], "angles_deg": [90.0, 90.0, 120.0]}, "primitive_vectors_A": [[5.8399, 0.0, 0.0], [-2.9199, 5.0575, 0.0], [0.0, 0.0, 4.5237]], "fractional_sites": [["Ba", 0.0, 0.0, 0.0], ["Au", 0.3333, 0.6667, 0.0], ["Au", 0.6667, 0.3333, 0.0], ["Au", 0.5, 0.0, 0.5], ["Au", 0.0, 0.5, 0.5], ["Au", 0.5, 0.5, 0.5]]}, "notes_on_the_results": {"doubts": ["For a field along at least one axis, the Hall coefficient's sign depends on the scattering.", "In r²SCAN its ρλ differs 2-fold between directions, so a polycrystal's Hall coefficient can lie far from this mean."]}, "run_times": ["r²SCAN relaxation of the crystal, with a search for lower electronic states, in our DFT code (6 atoms): 72 s on 32 vCPUs (AMD EPYC 9755).", "r²SCAN Fermi sheets at 295 K, with their orbits in a magnetic field, in our DFT code, in which at least one calculation stopped for want of memory: 26 s on 16 vCPUs (AMD EPYC).", "r²SCAN Fermi sheets at 295 K, with their orbits in a magnetic field, in our DFT code (6 atoms): 32 s on 16 vCPUs (AMD EPYC 9R45).", "r²SCAN Fermi sheets at 0 K, with their orbits in a magnetic field, in our DFT code, 2 runs (6 atoms): 31 to 139 s each on 16 vCPUs (AMD EPYC, Intel Xeon).", "PBEsol Fermi sheets at 295 K, with their orbits in a magnetic field, in our DFT code, in which at least one calculation stopped for want of memory: 29 s on 16 vCPUs (AMD EPYC).", "PBEsol Fermi sheets at 295 K, with their orbits in a magnetic field, in our DFT code (6 atoms): 30 s on 16 vCPUs (AMD EPYC).", "LAK Fermi sheets at 295 K, with their orbits in a magnetic field, in our DFT code, in which at least one calculation stopped for want of memory: 60 s on 16 vCPUs (Intel Xeon).", "LAK Fermi sheets at 295 K, with their orbits in a magnetic field, in our DFT code (6 atoms): 27 s on 16 vCPUs (AMD EPYC 9R45).", "HSE06 Fermi sheets at 295 K, with their orbits in a magnetic field, in our DFT code, in which at least one calculation stopped for want of memory: 85 s on 16 vCPUs (AMD EPYC 9755).", "HSE06 Fermi sheets at 295 K, with their orbits in a magnetic field, in our DFT code (6 atoms): 31 s on 16 vCPUs (AMD EPYC 9R45).", "r²SCAN with spin–orbit coupling Fermi sheets at 295 K, with their orbits in a magnetic field, in our DFT code, in which at least one calculation stopped for want of memory: 219 s on 16 vCPUs (AMD EPYC).", "r²SCAN with spin–orbit coupling Fermi sheets at 295 K, with their orbits in a magnetic field, in our DFT code (6 atoms): 108 s on 16 vCPUs (Intel Xeon).", "r²SCAN Fermi sheets at 295 K, for the sum over their triangles, in our DFT code (6 atoms): 56 s on 16 vCPUs (Intel Xeon).", "PBEsol Fermi sheets at 295 K, for the sum over their triangles, in our DFT code (6 atoms): 27 s on 16 vCPUs (AMD EPYC).", "LAK Fermi sheets at 295 K, for the sum over their triangles, in our DFT code (6 atoms): 69 s on 16 vCPUs (Intel Xeon).", "HSE06 Fermi sheets at 295 K, for the sum over their triangles, in our DFT code (6 atoms): 62 s on 16 vCPUs (Intel Xeon).", "r²SCAN with spin–orbit coupling Fermi sheets at 295 K, for the sum over their triangles, in our DFT code, in which at least one calculation stopped for want of memory: 101 s on 16 vCPUs (AMD EPYC).", "r²SCAN with spin–orbit coupling Fermi sheets at 295 K, for the sum over their triangles, in our DFT code (6 atoms): 99 s on 32 vCPUs (AMD EPYC)."]}